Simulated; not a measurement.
{"formula": "V3IrPt2", "space_group": "Imma", "property": "magnetic ordering temperature, exchange couplings and magnons", "method": {"name": "r²SCAN linear response, with a classical Monte Carlo", "program": "The DFT code and UppASD 6.0.2"}, "notes": ["The spins are turned slightly, with all the electrons free to relax, and the energy is mapped on E = −Σ J e·e over pairs of unit vectors, so a positive J favours parallel spins.", "The model leaves out anisotropy, which can hold a collinear order against a small gain.", "The Curie–Weiss temperature is much rougher than an ordering temperature, and can have the wrong sign where couplings compete.", "A coupling's neighbours are the number of such pairs that an atom of its first site has, on average.", "An element's sites are numbered as they come in the structure.", "The values leave out spin–orbit coupling.", "The remaining notes are on the crystal's structure and ground state.", "r²SCAN can give a metal moments that are too large, or that the real one lacks, and can choose the wrong order."], "caution": "Some of these results are doubtful; see the notes after them.", "values": {"curie_temperature_K": null, "mean_field_temperature_K": null, "curie_weiss_temperature_K": -422, "model_keeps_the_order": false, "magnon_bandwidth_meV": null, "mean_spins_with_what_they_induce_μB": {"V1": 1.2, "V2": 0.66}, "chief_couplings": [{"pair": "V2–V2", "distance_Å": 2.69, "neighbours": 2, "spins": "parallel", "J_meV": -7.9}, {"pair": "V2–V2", "distance_Å": 3.68, "neighbours": 1, "spins": "parallel", "J_meV": -2.4}, {"pair": "V2–V2", "distance_Å": 3.84, "neighbours": 2, "spins": "parallel", "J_meV": -4.4}, {"pair": "V1–V2", "distance_Å": 2.73, "neighbours": 4, "spins": "opposed", "J_meV": -20.5}, {"pair": "V1–V2", "distance_Å": 3.82, "neighbours": 2, "spins": "opposed", "J_meV": -4.1}, {"pair": "V1–V2", "distance_Å": 4.63, "neighbours": 4, "spins": "opposed", "J_meV": -3.1}, {"pair": "V1–V2", "distance_Å": 4.72, "neighbours": 4, "spins": "opposed", "J_meV": -3.1}, {"pair": "V1–V2", "distance_Å": 5.42, "neighbours": 4, "spins": "opposed", "J_meV": -5.8}, {"pair": "V1–V2", "distance_Å": 5.42, "neighbours": 2, "spins": "opposed", "J_meV": 1.8}, {"pair": "V1–V1", "distance_Å": 3.8, "neighbours": 2, "spins": "parallel", "J_meV": -5.7}, {"pair": "V1–V1", "distance_Å": 3.84, "neighbours": 2, "spins": "parallel", "J_meV": -7.5}, {"pair": "V1–V1", "distance_Å": 8.15, "neighbours": 4, "spins": "parallel", "J_meV": 6.0}]}, "structure": {"cell": {"a": 3.843, "b": 7.59, "c": 11.521}, "sites": [["V", "4a", 0, 0, 0], ["V", "8h", 0, 0.0075, 0.3314], ["Ir", "4e", 0, 0.25, 0.1657], ["Pt", "4e", 0, 0.25, 0.5021], ["Pt", "4e", 0, 0.25, 0.8322]], "relaxed_in": "r²SCAN", "starting_structure": "a calculated one from the Alexandria database"}, "ground_state": {"method": "r²SCAN", "program": "dft", "energy_above_hull_meV_per_atom": 32, "magnetic_order": "ferrimagnetic", "kind_of_order_is_decided_in_this_method": false}, "notes_on_the_results": {"notes": ["In this calculation it is a metal.", "All of one atom's couplings add up to: V1 +124, V2 +26.9 meV. In such a sum each counts as positive where it favours this order. The model fades them out between 12 and 24 Å, and each sum is of the faded ones, though the chief couplings are given whole. In the model, parallel spins lie 88 meV per spin above this order, with the structure held.", "Cooled in UppASD, the model ends in a spiral or canted state, 9.5 meV per spin below this order. That gain is 24.3% of the cooled state's energy. In that state the V1–V2 pairs at 2.73 Å that are opposed in this order have a mean cosine of −0.62, and the V1–V2 pairs at 5.42 Å that are opposed in this order have a mean cosine of +0.18.", "In a classical Monte Carlo (UppASD) the cooled state orders at 209 K, against 307 K in mean field. Since that state isn't the collinear order that was calculated, neither of its temperatures is given as a value. Couplings from small turns may not hold so far from the calculated order, so they suggest only that turning some spins would lower it. In one direction its order has next to no stiffness, since its layers or chains are hardly coupled or since couplings cancel, and a lone layer or chain of such spins never quite orders. So the Monte Carlo's figure is only an estimate: the temperature at which the order spreads across the finite sample that was simulated, or across one of its layers. Whether and where the real crystal orders would depend on its anisotropy and on quantum fluctuations, which are left out. In a ferrimagnet the Curie–Weiss temperature describes only the susceptibility far above the transition, and says little about the transition itself.", "The response is on a k-mesh of 675 points, with a smearing of 0.1 eV.", "A metal's distant couplings converge slowly. In our test on 142 metals of up to 16 atoms, by the force theorem, a k-mesh 1.5 times as fine, with the couplings faded out by 36 Å, changed the mean-field temperature by a median 1%. It changed those stiffnesses and magnon speeds that we would give as values by a median 3%, and one in ten by over 14%, and it reversed the order's stability against small turns in 9 of the metals."]}, "run_times": {"this_property": ["r²SCAN single point (12 atoms, 96 k-points, spin-polarised, light settings): 15 s on 4 vCPUs (AMD EPYC).", "r²SCAN single point with exchange couplings (12 atoms, 675 k-points, spin-polarised): 24 min on 16 vCPUs (Intel Xeon).", "UppASD, classical Heisenberg Monte Carlo temperature scan with the model's ground state (6 spins and 6,174 couplings per cell, supercells of some thousands of spins): 12 min on 4 vCPUs (AMD EPYC).", "Together these used 7.4 vCPU-hours."]}}